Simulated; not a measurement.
{"formula": "IrTe6Br3", "space_group": "R-3c", "property": "point defect", "of": {"defect": "S on Br's site"}, "method": {"name": "r²SCAN+rVV10 supercell at one k-point, searched from several starting structures in PBEsol, corrected for its size, and set against HSE06's band edges", "program": "VASP 6.6.1, with our DFT code for the band edges and the permittivity, and pydefect 0.10.1 for the correction", "known_error": "Twenty-four acceptors' levels were 0.26 eV from measured ones on average, and mostly too deep, and localised holes were up to 0.8 eV too deep; formation energies were 0.5 eV off for Schottky and Frenkel pairs, nearly all in halides, and a like calculation of neutral oxygen vacancies was 0.8 eV off."}, "notes": ["Charges from +1 to −1 were calculated, in a supercell of 60 atoms whose images lie 9.8 Å apart. There, at one mean-value k-point, away from Γ, VASP relaxed ten defect structures with PBEsol, and then, with r²SCAN+rVV10, the best at each charge that the defect held. A relaxation stops, often at its first step in the second functional, once it is predicted to gain under 4 meV more in the first or 8 meV in the second, and that gain is counted. One that runs out of steps may have up to 50 meV left. The size correction (after Kumagai and Oba) uses a static permittivity of 13 to 44 by axis.", "Only the nearest neighbours are listed, so longer bonds may be left out.", "The remaining notes are on the crystal's structure and ground state.", "In our tests on compounds of Rh, Ir, Pd, Pt or Au with oxygen or a halogen, the gap in r²SCAN+rVV10 was typically 30 to 50% narrower than HSE06's, which may itself be too wide.", "With spin–orbit coupling a gap in r²SCAN+rVV10 is usually too narrow, so it needn't be nearer the real one than the gap without."], "caution": "Some of these results are doubtful; see the notes after them.", "structure": {"cell": {"a": 14.773, "c": 9.832}, "sites": [["Ir", "6a", 0, 0, 0.25], ["Te", "36f", 0.0746, 0.1715, 0.0951], ["Br", "18e", 0.7296, 0, 0.25]], "relaxed_in": "r²SCAN+rVV10", "starting_structure": "a calculated one from the Materials Project"}, "values": {"host_band_gap_eV": 1.67, "stable_charges": [0, -1], "further_charges_may_be_stable": true, "transition_levels": [{"charges": "0/-1", "above_valence_band_eV": 0.55, "below_conduction_band_eV": 1.11, "kind": "hole localised at the defect"}], "formation_energy_with_fermi_level_at_valence_band_top_eV": {"+1": 1.01, "0": 0.89, "-1": 1.45}, "formation_energy_with_fermi_level_in_mid_gap_eV": 0.61, "growth_for_these_energies": {"chemical_potentials_from_elements_at_0_K_eV": {"S": -0.23, "Br": -0.68}, "in_equilibrium_with": ["elemental Te", "solid IrTe₃ (structure by analogy)", "solid IrS₂ from the Materials Project"]}, "unpaired_electrons": {"0": 1, "-1": 0}}, "ground_state": {"method": "r²SCAN+rVV10", "program": "our DFT code", "energy_above_hull_meV_per_atom": 0, "magnetic_order": "none"}, "notes_on_the_results": {"notes": ["Aligned by the mean electrostatic potential, HSE06's valence-band top lies 0.24 eV below r²SCAN+rVV10's, and its conduction-band bottom 0.16 eV above r²SCAN+rVV10's, whose gap is 1.27 eV with the supercell's settings. These values leave out spin–orbit coupling, which narrows the ground state's gap by 0.32 eV. Unless it is said below, a deep level stays put while those edges move, so its depth changes by that edge's shift.", "At the level (0/−1) the hole is localised on a single Te (one with 1 Br, 1 Ir and 2 Te neighbours). Its energy is taken from the orbital that it empties, in the distorted cell with that orbital filled, since r²SCAN would spread it out, and moves with the valence-band top from r²SCAN to HSE06. In our tests holes that spread this far over their neighbours came out 0.2 to 0.3 eV too deep in a cell of the usual size. It isn't known whether the defect can turn positive, since no starting structure put a second hole into the first one's distortion.", "At a charge of −1, it has 2 Te at 2.53 Å, where Br had 2 Te at 2.93 Å. At a charge of 0 the defect has the localised hole. 35% of its orbital is on one Te, with 13% on one Ir, 9% on one S and 6% on another Te, up to 5.7 Å away. The first Te's bond to Ir, of 2.69 Å, shortens by 0.06 Å, its 2 bonds to Te, of 2.87 to 3.14 Å, lengthen by between 0.02 and 0.20 Å, and its bond to Br, of 2.97 Å, shortens by 0.05 Å.", "At a charge of +1 it or the atoms near it can rearrange, but the best such structure that was found misses being stable by 0.12 eV where it comes nearest: it has 1 Br at 2.22 Å and 1 Te at 2.74 Å, where Br had 2 Te at 2.93 Å (of which 1 Te is now 3.40 Å away), and lies 0.7 Å off the site, and one Br atom has moved 0.9 Å towards the defect's site.", "By these energies the crystal can't form from Br₂ at 1000 K and 1 bar (−1.08 eV for Br), so the growth that needs the least of that gas is taken, whether or not it is the best.", "The following capture's numbers are only for information, and aren't settled, since the carrier is loosely trapped, and in GaN such a one's emission came out 0.8 eV too low. At a charge of 0 the defect can capture an electron from the conduction-band bottom, which frees 1.11 eV. The atoms then move, by 3.8 amu^½ Å in mass-weighted distance, and give 0.30 eV to phonons, so the emission peaks at 0.81 eV. Of that relaxation, 0.13 eV is the correction for the cell's size, mostly for the ions' polarisation beyond it. The motion and its forces are only those within the cell. By the forces that set off that motion, the phonons' mean energy is 18 meV, and so the Huang–Rhys factor is 16. That makes the band 0.18 eV wide at half its height in the cold, and 0.30 eV at 300 K. The two states' parabolas cross 0.54 eV up, which is the classical barrier to capture without light. Any error in HSE06's gap passes into these energies.", "With the Fermi level less than 0.22 eV below the conduction-band bottom its energy is below zero, so it would form until it had pushed the Fermi level back.", "The remaining notes are on the crystal's structure and ground state.", "The ground state's band edges weren't searched for again with spin–orbit coupling, so its gap with that may be too wide."]}, "run_times": {"this_property": ["Our DFT code, r²SCAN single point, 2 runs (20 atoms): 15 s (3×3×3 k-mesh) and 26 s (4×4×4 k-mesh) on 4 vCPUs (AMD EPYC).", "Our DFT code, r²SCAN single point with band energies, 2 runs (20 atoms, 3×3×3 k-mesh): 13 s (bands at 21 k-points) and 18 s (bands at 37 k-points) on 16 vCPUs (AMD EPYC).", "Our DFT code, r²SCAN single point with band energies (20 atoms, 28 k-points, bands at 4 k-points): 24 s on 4 vCPUs (AMD EPYC).", "Our DFT code, HSE06 single point with band energies (20 atoms, 3×3×3 k-mesh, bands at 2 k-points): 3.2 min on 16 vCPUs (AMD EPYC).", "Our DFT code, r²SCAN DFPT Γ-point phonons, permittivity and Born charges with their ground state (20 atoms, 54 k-points, further k-points of its own for the field's response): 4.2 min on 16 vCPUs (AMD EPYC).", "Our DFT code, r²SCAN DFPT Γ-point phonons with their ground state (20 atoms, 175 k-points): 4.8 min on 16 vCPUs (AMD EPYC).", "pydefect, finite-size charge corrections, 34 runs: 3 to 6 s each on 4 vCPUs (AMD EPYC), summing to 2.3 min.", "Its runs, timed or not, include those on the perfect crystal, and any on an element, but not those behind its hull of competing phases."]}}